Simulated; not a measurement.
{"series": "A molecule breaks one of a surface atom's bonds (the etchant: Br₂; the proton's relay: none; the surface: Ge(100)-(2×1), with one H on each dimer atom; the site: 1; the bond: to *GeH (a dimer bond); the atom's bonds to the solid: 3)", "what_changes": "the atom's end groups", "about": "These values are gathered from the members' own records, and the series may have further members that aren't given here. A pair of members is compared in the methods that have both. The methods disagree on it if two put it in opposite orders, each by more than any stated margin, and it's otherwise too close to tell if one is within that margin. Signs are counted likewise. A percentage is null where the mean size is within the margin. Agreement between methods doesn't show that they're right.", "quantities": [{"quantity": "the adsorption energy, in eV", "methods_and_checks": ["Plane-wave PAW DFT on slabs in VASP 6.6.1, with no zero-point terms. A learned potential proposed the structures, r²SCAN+rVV10 converged them, and any other method is a single point on those. Where 17 saddles from the same search were set against experiments, mostly for small molecules on silicon and metals, r²SCAN+rVV10's energy from the gas was off by 0.38 eV on average (70% of their mean size), and too low in 16. Against seven measured activation energies of eliminations from silanes, halodisilanes and germanes in the gas, r²SCAN+rVV10 with zero-point terms was off by 0.18 eV on average (8%), and missed our mark on the changes between like reactions (0.28 eV off, or about 100% of their mean size). On those molecules ωB97M-V (7%) and CCSD(T) (5%) met our marks. The highest step of one atom's removal didn't predict the measured activation energies of eight whole etches of Si and SiO₂, and missed our mark. Three of those, all by halogens or their atoms, had a stage for which no path to a stable product was found, and the other five were off by 0.8 eV on average (about 80%). These checks, and any counts of repeated searches, are from calculations in our DFT code, another code. The quickest 26 of 28 steps that were searched afresh in both codes had the same sort of outcome, though in one a search found only a part of the path. Their r²SCAN+rVV10 barriers and other energies differed by a mean 0.018 eV (under 2%), and by at most 0.05 eV but for two reaction energies (0.13 and 0.28 eV), whose searches probably found different products. The other 2 weren't compared. RPBE has no dispersion term, so can put a state that dispersion binds, as it does a large adsorbed molecule, far too high. The methods' agreement is therefore also counted without it."], "members": [{"member": "Br", "note": "Its own record lists a doubt. A search for the etchant's first reaction there has a record of its own.", "r²SCAN+rVV10": -0.43, "HSE06-D3(BJ)": -0.49, "rev-vdW-DF2": -0.5, "RPBE": 0.03}, {"member": "H", "note": "Its own record lists a doubt. A search for the etchant's first reaction there has a record of its own.", "r²SCAN+rVV10": -0.37, "HSE06-D3(BJ)": -0.39, "rev-vdW-DF2": -0.42, "RPBE": -0.01}], "agreement": {"margin": 0.03, "all methods but RPBE": {"on_each_member's_sign": {"agree": 2, "disagree": 0}, "on_each_pair's_order": {"agree": 1, "disagree": 0}}, "all methods": {"on_each_member's_sign": {"agree": 0, "disagree": 0, "too_close_to_tell": 2}, "on_each_pair's_order": {"agree": 0, "disagree": 1}}, "HSE06-D3(BJ) against r²SCAN+rVV10": {"on_each_member's_sign": {"agree": 2, "disagree": 0}, "on_each_pair's_order": {"agree": 1, "disagree": 0}, "mean_difference": -0.04, "mean_absolute_difference_as_percent_of_the_mean_size": 10.0, "mean_absolute_difference_in_changes_between_members_as_percent_of_their_mean_size": 66.7}, "rev-vdW-DF2 against r²SCAN+rVV10": {"on_each_member's_sign": {"agree": 2, "disagree": 0}, "on_each_pair's_order": {"agree": 1, "disagree": 0}, "mean_difference": -0.06, "mean_absolute_difference_as_percent_of_the_mean_size": 15.0, "mean_absolute_difference_in_changes_between_members_as_percent_of_their_mean_size": 33.3}, "RPBE against r²SCAN+rVV10": {"on_each_member's_sign": {"agree": 0, "disagree": 0, "too_close_to_tell": 2}, "on_each_pair's_order": {"agree": 0, "disagree": 1}, "mean_difference": 0.41, "mean_absolute_difference_as_percent_of_the_mean_size": 102.5, "mean_absolute_difference_in_changes_between_members_as_percent_of_their_mean_size": 166.7}}}, {"quantity": "the reaction energy, in eV", "methods_and_checks": ["Plane-wave PAW DFT on slabs in VASP 6.6.1, with no zero-point terms. A learned potential proposed the structures, r²SCAN+rVV10 converged them, and any other method is a single point on those. Where 17 saddles from the same search were set against experiments, mostly for small molecules on silicon and metals, r²SCAN+rVV10's energy from the gas was off by 0.38 eV on average (70% of their mean size), and too low in 16. Against seven measured activation energies of eliminations from silanes, halodisilanes and germanes in the gas, r²SCAN+rVV10 with zero-point terms was off by 0.18 eV on average (8%), and missed our mark on the changes between like reactions (0.28 eV off, or about 100% of their mean size). On those molecules ωB97M-V (7%) and CCSD(T) (5%) met our marks. The highest step of one atom's removal didn't predict the measured activation energies of eight whole etches of Si and SiO₂, and missed our mark. Three of those, all by halogens or their atoms, had a stage for which no path to a stable product was found, and the other five were off by 0.8 eV on average (about 80%). These checks, and any counts of repeated searches, are from calculations in our DFT code, another code. The quickest 26 of 28 steps that were searched afresh in both codes had the same sort of outcome, though in one a search found only a part of the path. Their r²SCAN+rVV10 barriers and other energies differed by a mean 0.018 eV (under 2%), and by at most 0.05 eV but for two reaction energies (0.13 and 0.28 eV), whose searches probably found different products. The other 2 weren't compared. RPBE has no dispersion term, so can put a state that dispersion binds, as it does a large adsorbed molecule, far too high. The methods' agreement is therefore also counted without it."], "members": [{"member": "Br", "note": "Its own record lists a doubt. A search for the etchant's first reaction there has a record of its own.", "r²SCAN+rVV10": -2.25, "HSE06-D3(BJ)": -2.36, "rev-vdW-DF2": -2.09, "RPBE": -1.1}, {"member": "H", "note": "Its own record lists a doubt. A search for the etchant's first reaction there has a record of its own.", "r²SCAN+rVV10": -2.41, "HSE06-D3(BJ)": -2.49, "rev-vdW-DF2": -2.24, "RPBE": -1.53}], "agreement": {"margin": 0.03, "all methods but RPBE": {"on_each_member's_sign": {"agree": 2, "disagree": 0}, "on_each_pair's_order": {"agree": 1, "disagree": 0}}, "all methods": {"on_each_member's_sign": {"agree": 2, "disagree": 0}, "on_each_pair's_order": {"agree": 1, "disagree": 0}}, "HSE06-D3(BJ) against r²SCAN+rVV10": {"on_each_member's_sign": {"agree": 2, "disagree": 0}, "on_each_pair's_order": {"agree": 1, "disagree": 0}, "mean_difference": -0.095, "mean_absolute_difference_as_percent_of_the_mean_size": 4.1, "mean_absolute_difference_in_changes_between_members_as_percent_of_their_mean_size": 18.7}, "rev-vdW-DF2 against r²SCAN+rVV10": {"on_each_member's_sign": {"agree": 2, "disagree": 0}, "on_each_pair's_order": {"agree": 1, "disagree": 0}, "mean_difference": 0.165, "mean_absolute_difference_as_percent_of_the_mean_size": 7.1, "mean_absolute_difference_in_changes_between_members_as_percent_of_their_mean_size": 6.2}, "RPBE against r²SCAN+rVV10": {"on_each_member's_sign": {"agree": 2, "disagree": 0}, "on_each_pair's_order": {"agree": 1, "disagree": 0}, "mean_difference": 1.02, "mean_absolute_difference_as_percent_of_the_mean_size": 43.6, "mean_absolute_difference_in_changes_between_members_as_percent_of_their_mean_size": 168.7}}}]}